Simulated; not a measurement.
{"formula": "Li2BaMnV2O8", "space_group": "P-3", "property": "magnetic ground state among collinear orders", "method": {"name": "r²SCAN+U (U = 1.7 eV on Mn and 1 eV on V)", "program": "dft", "known_error": "On oxides and halides with a U in our tests, it told rightly whether a magnet has a net moment or is an antiferromagnet in 158 of 184, missed measured ordered moments by 0.3 μB on average, and gave an order to 10 of 11 that really have none. Its competing phases and elements may have used one too. Put on one zero, their energies agreed within 0.13 meV per atom in nine of ten, but about one magnetic run in fifty ended in another state."}, "notes": ["The moments are spins alone, and a site's is that within a sphere whose radius is about 0.4 of its atom's shortest bond.", "In our tests on oxides of divalent Mn or Ni, the gap in r²SCAN with a U was mostly too narrow, by up to 1.8 eV.", "The nearest spins form triangles, whose three spins can't all be opposed. So a non-collinear order, which this search leaves out, may be lower."], "caution": "Some of these results are doubtful; see the notes after them.", "structure": {"cell": {"a": 5.264, "c": 7.277}, "sites": [["Li", "2d", "1/3", "2/3", 0.261], ["Ba", "1a", 0, 0, 0], ["Mn", "1b", 0, 0, 0.5], ["V", "2d", "1/3", "2/3", 0.7528], ["O", "2d", "1/3", "2/3", 0.9855], ["O", "6g", 0.0353, 0.3397, 0.6847]], "relaxed_in": "r²SCAN+U (U = 1.7 eV on Mn and 1 eV on V)", "starting_structure": "a measured one from the Crystallography Open Database"}, "values": {"magnetic_order": "antiferromagnetic", "kind_of_order_is_decided_in_this_method": false, "net_moment_μB_per_formula_unit": 0.0, "site_moments_μB": {"Mn": [4.22, -4.22]}, "list_of_orders": [{"order": "the ground state's order (spins opposed in 2/3 of the Mn–Mn pairs at 5.26 Å and all at 7.28 Å)", "energy_meV_per_magnetic_atom": -0.4}, {"order": "spins opposed in 2/3 of the Mn–Mn pairs at 5.26 Å and none at 7.28 Å", "energy_meV_per_magnetic_atom": -0.4}, {"order": "parallel spins", "energy_meV_per_magnetic_atom": 0}, {"order": "spins opposed in none of the Mn–Mn pairs at 5.26 Å and all at 7.28 Å", "energy_meV_per_magnetic_atom": 0.0}]}, "ground_state": {"method": "r²SCAN+U", "program": "dft", "energy_above_hull_meV_per_atom": 0}, "notes_on_the_results": {"notes": ["By their coarse meshes of k-points, the list's energies can be several meV off.", "The lowest orders that were compared lie within 1 meV per magnetic atom of each other, so in this method the crystal would order only below about 10 K, if at all, unless other pairs of spins couple more strongly.", "The magnetic order is undecided, since the lowest states are too close to rank with confidence. One of them has a net moment of 5.0 μB per formula unit, and the values are for another. Spins are opposed in 2/3 of the Mn–Mn pairs at 5.26 Å and in all at 7.28 Å. The spins form alternating (011) layers, 3.9 Å apart.", "This is the lowest state found from four collinear starts. The list's distances and energies, per Mn, are from rougher runs with fewer k-points, on the structure relaxed from parallel spins. With the full k-points, and relaxed only where that promised a gain, this state lies 0.4 meV per Mn below parallel spins. Relaxing this order promised next to no gain, so its structure is the one to which the parallel start relaxed. The gap depends on the order: in r²SCAN+U and on the same k-points, another state, with a net moment of 5.0 μB per formula unit, has a gap that is 0.14 eV narrower."]}}